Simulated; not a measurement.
{"formula": "Sc2Mg3Ag2", "space_group": "C2/m", "property": "electric field gradients and quadrupole couplings", "method": {"name": "r²SCAN", "program": "dft", "known_error": "In our tests on 74 crystals, 83 quadrupole couplings of various elements lay typically 10% from the measured ones, and within 25% four times in five, though small ones can be far off."}, "notes": ["The gradients are for atoms at rest. Vzz is the tensor's principal value of largest size. A coupling is the size of eQVzz/h, for the isotope's tabulated quadrupole moment Q (Stone, IAEA, INDC(NDS)-0833, 2021). A site's number counts its element's sites in the structure's order."], "caution": "Some of these results are doubtful; see the notes after them.", "structure": {"cell": {"a": 10.639, "b": 3.699, "c": 7.716, "beta": 96.06}, "sites": [["Sc", "4i", 0.3712, 0, 0.6353], ["Mg", "2a", 0, 0, 0], ["Mg", "4i", 0.2991, 0, 0.1407], ["Ag", "4i", 0.0874, 0, 0.6448]], "relaxed_in": "r²SCAN", "starting_structure": "a calculated one from the Alexandria database"}, "values": {"sites": {"Sc": {"Vzz_1e21_V_per_m2": 1.06, "asymmetry": 0.51, "Vzz_axis": "along c", "isotope": "45Sc", "quadrupole_coupling_size_MHz": 5.62, "highest_NQR_line_MHz": 1.17}, "Mg1": {"Vzz_1e21_V_per_m2": -1.19, "asymmetry": 0.64, "isotope": "25Mg", "quadrupole_coupling_size_MHz": 5.74, "highest_NQR_line_MHz": 1.61}, "Mg2": {"Vzz_1e21_V_per_m2": 0.47, "asymmetry": 0.71, "isotope": "25Mg", "quadrupole_coupling_size_MHz": 2.25, "highest_NQR_line_MHz": 0.624}, "Ag": {"Vzz_1e21_V_per_m2": 7.2, "asymmetry": 0.6}}}, "ground_state": {"method": "r²SCAN", "program": "dft", "energy_above_hull_meV_per_atom": 64, "magnetic_order": "none"}, "notes_on_the_results": {"notes": ["At Mg1, Mg2 and Ag, a coarser mesh of k-points may change the gradient by up to a quarter, or by 0.04 × 10²¹ V/m² where it is small.", "The remaining notes are on the crystal's structure and ground state.", "The crystal's relaxation moved far from the starting structure."]}, "run_times": {"this_property": ["r²SCAN single point with electric field gradients, 2 runs (7 atoms): 10 s (1,296 k-points) and 25 s (2,916 k-points) on 16 vCPUs (AMD EPYC)."]}}